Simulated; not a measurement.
{"step": "cyclo[C(CH3)CH2CH2CH2CH]* → cyclo[C(CH3)CH2CH2CHCH]* + H*", "face": "D0₂₃-ZrAl₃(110)", "about": "Part of a network of reactions for the thermal atomic layer deposition of ZrAl3 on itself. The slab was cut from the crystal at rev-vdW-DF2's lattice (a = 4.007, c = 17.296 Å), and is 8.6 Å thick, with its lowest 57% of atoms held and Al outermost. In rev-vdW-DF2 it had the lowest surface energy of 26 endings of 5 low-index faces that aren't polar, each in its smallest cell, at chemical potentials midway between those of the film's equilibria with its two neighbouring solids. In rev-vdW-DF2's tests of this slab with Cl, CO and an adatom, a finer k-mesh than the energies' moved an energy of adsorption by up to 0.03 eV (1.9%), a wider cell (where the site was the same) by 0.01 eV (0.7%), and more held layers by 0.05 eV (3.6%), where the percentages are of those energies' mean size. The film is taken to be this form of the crystal, though it may grow in another, or be amorphous.", "method": "Plane-wave PAW DFT in our DFT code. rev-vdW-DF2 made the structures and vibrations, from starts that learned potentials proposed, and r²SCAN+rVV10, optB88-vdW and RPBE are single points on those structures. optB88-vdW is close kin to rev-vdW-DF2, so their agreement shows little, and RPBE has no dispersion, so it binds large fragments too weakly. A star marks what is adsorbed. Each fragment is alone in its cell on a clean face, where a film that grows is crowded and rough. Energies are electronic, with no zero-point energy unless they say so. The slab is Al66Zr18, with its lowest 48 atoms held, in a cell of 1.47 nm² by 25 Å, with a dipole correction. Its k-mesh is 2×2 shifted for structures and 3×3 shifted for energies, which are extrapolated from a Gaussian smearing of 0.2 eV. Each energy had a search for lower electronic states. rev-vdW-DF2's also tested for a magnet, and the other methods have spin only where it found one. Wavenumbers are with the slab held still, so by the reduced mass the stretch of a bond to one of its atoms is too low, by up to about half where that atom is much the lighter. Reactants and products are each at their lowest found, and apart, from runs that aren't among those timed here. Free molecules and solids were relaxed in rev-vdW-DF2 too, in cells and meshes of their own, and each method has one cutoff for them and the slab. Atoms count as bonded within 1.22 times the sum of their covalent radii plus 0.1 Å, and hollows of different stacking aren't told apart.", "search": "The learned potential PET-MAD began 18 scans and 40 guesses with the bonds half made, and refined the lowest, which it also tried at 24 other places. Another learned potential climbed from 32 copies of the lowest tops. DFT tried 2 of the lowest paths, and a lower one may exist. Moves between sites and conformers are taken to be faster than the step. One calculator jumped between all these structures, which is the likely cause of any warning on its trajectory's energy.", "known_errors": ["Against 15 barriers of small molecules on Ru, Rh, Ir and NiAl, derived from measurements (three are those of functionals that match molecular beams, one of them RPBE), the mean absolute error was 0.41 eV (46% of the mean size) in rev-vdW-DF2, 0.50 (55%) in r²SCAN+rVV10, 0.35 (39%) in optB88-vdW and 0.16 (18%) in RPBE. On average rev-vdW-DF2 put the 7 from the gas 0.56 eV (77%) too low, the 5 splittings on the surface 0.29 eV (31%) too low and the 3 recombinations 0.28 eV (22%) too high. In rev-vdW-DF2, 29 differences between them of over 0.2 eV (0.87 on average) were 58% off, and 86% had the right sign. So rev-vdW-DF2 missed our pass mark (0.2 eV and 25%, with differences under 50% off and 85% right in sign). RPBE met it. Trends between faces are barely tested. No measured case had a halogen, a precursor or a large ligand, or was on Mo or a silicide.", "A random 162 steps were searched again on PET-MAD alone, about three times as hard and from another seed. In rev-vdW-DF2 its top was over 0.1 eV lower (about 14% of a typical barrier) in 24, and that much higher in 11. Only 10 of the lower ones were converged saddles that lead to the products, and those were at most 0.5 eV lower.", "As a test of the program alone, VASP made r²SCAN+rVV10 single points on the same structures for 1099 steps of smaller fragments without spin. Its barriers differed from our DFT code's by a mean 0.004 eV (0.6% of their mean size), and by at most 0.03."], "outcome": "The top is a saddle that was converged on DFT's forces, with a negative curvature along its mode. DFT relaxations from its two sides gave the structures before and after it. Those could stop at 0.05 eV/Å, so either may be a shelf and no true minimum.", "top_above_the_reactants_eV": {"rev-vdW-DF2": 1.03, "r²SCAN+rVV10": 1.03, "optB88-vdW": 1.13, "RPBE": 1.13, "range": "0.10 eV, 9% of their mean size (0.10 eV without RPBE)"}, "top_above_the_free_molecule_eV": {"rev-vdW-DF2": 0.14, "r²SCAN+rVV10": 0.18, "optB88-vdW": 0.14, "RPBE": 1.28, "range": "1.14 eV, 262% of their mean size (0.04 eV without RPBE)", "signs": "agree"}, "reaction_energy_eV": {"rev-vdW-DF2": 0.08, "r²SCAN+rVV10": 0.01, "optB88-vdW": 0.12, "RPBE": 0.04, "range": "0.11 eV, of values near zero (0.11 eV without RPBE)", "signs": "too near zero to tell"}, "rates": {"about": "By transition-state theory, at kT/h over the highest in free energy of the top and the two sides, with no tunnelling, diffusion or count of equivalent paths. Where two fragments meet, a constant is per site, and is to be multiplied by both coverages. The adsorbate's atoms vibrate harmonically on a rigid slab, with imaginary modes and those under 50 cm⁻¹ raised to that, which understates the entropy of what is loosely bound.", "°C": [200, 300, 400], "forward": {"rev-vdW-DF2_zero_point_change_to_the_top_eV": -0.17, "rev-vdW-DF2_prefactor_over_the_top_at_300_°C_per_s": "5.4e+12", "log10_rate_constant_per_s": {"rev-vdW-DF2": [3.5, 5.2, 6.3], "r²SCAN+rVV10": [3.5, 5.2, 6.4], "optB88-vdW": [2.5, 4.3, 5.6], "RPBE": [2.4, 4.3, 5.6], "range": [1.1, 0.9, 0.8], "range_without_RPBE": [1.0, 0.9, 0.8]}}, "backward": {"rev-vdW-DF2_zero_point_change_to_the_top_eV": -0.03, "rev-vdW-DF2_prefactor_over_the_top_at_300_°C_per_s": "1.9e+12", "log10_rate_constant_per_s": {"rev-vdW-DF2": [2.5, 4.2, 5.4], "r²SCAN+rVV10": [1.7, 3.6, 4.9], "optB88-vdW": [1.8, 3.7, 5.0], "RPBE": [0.9, 2.9, 4.3], "range": [1.6, 1.3, 1.1], "range_without_RPBE": [0.8, 0.6, 0.5]}}, "from_the_gas": {"about": "Of an ideal gas that is trapped at every collision, and then either leaves or takes this step, on 15 sites a nm².", "collisions_per_site_and_s_at_10_Pa": [8900.0, 8100.0, 7500.0], "log10_chance_per_collision": {"rev-vdW-DF2": [-5.3, -5.2, -5.1], "r²SCAN+rVV10": [-5.7, -5.6, -5.4], "optB88-vdW": [-5.4, -5.3, -5.1], "RPBE": [-17.5, -15.3, -13.7], "range": [12.2, 10.1, 8.6], "range_without_RPBE": [0.4, 0.4, 0.3]}}}, "in_rev-vdW-DF2": {"apart": {"cyclo[C(CH3)CH2CH2CH2CH]*": "C to 1 Al (×2)", "cyclo[C(CH3)CH2CH2CHCH]*": "C to 1 Al (×2)", "H*": "H to 2 Al"}, "along_the_path": {"before": {"eV_against_the_top_on_the_structures_mesh": -1.0, "parting_C8–H10_Å": 1.1, "bonded": "C to 1 Al (×2)"}, "top": {"eV_against_the_top_on_the_structures_mesh": 0.0, "parting_C8–H10_Å": 1.53, "bonded": "C to 1 Al (×3); H to 1 Al"}, "after": {"eV_against_the_top_on_the_structures_mesh": -0.97, "parting_C8–H10_Å": 2.93, "bonded": "C to 1 Al (×2); H to 2 Al and 1 Zr"}}, "at_the_top": {"bonds_to_the_slab_Å": {"C5–Al(s)": [2.08], "C6–Al(s)": [2.1], "C8–Al(s)": [2.39], "H10–Al(s)": [1.85]}, "own_bonds_Å": {"C1–C5": 1.53, "C5–C6": 1.52, "C6–C8": 1.44, "C8–C11": 1.52, "C5–C14": 1.55, "C11–C14": 1.54}, "bader_charge_e": -1.41, "bader_charges_e": {"C1": 0.02, "C5": -0.52, "C6": -0.46, "C8": -0.11, "C11": 0.03, "C14": 0.03}, "work_function_eV": {"clean": 4.21, "with_it": 3.92}, "largest_move_of_a_slab_atom_Å": 0.2, "wavenumbers_cm-1": "1050i 61 97 104 182 189 196 255 287 319 385 533 577 678 711 732 808 831 895 910 970 989 1025 1043 1063 1119 1129 1156 1192 1238 1251 1272 1303 1330 1352 1402 1425 1430 1436 2838 2877 2883 2948 2951 2979 2981 3038 3051", "structure_Å": "C1 0.00 0.00 2.85; H2 -0.79 0.59 2.37; H3 0.89 0.65 2.92; H4 -0.32 -0.23 3.89; C5 0.29 -1.29 2.08; C6 -0.92 -2.21 2.03; H7 -1.89 -1.87 2.41; C8 -0.52 -3.59 2.16; H9 -1.20 -4.31 2.61; H10 -0.58 -4.32 0.82; C11 0.97 -3.63 2.47; H12 1.19 -4.33 3.29; H13 1.54 -4.01 1.59; C14 1.36 -2.17 2.78; H15 1.30 -2.00 3.87; H16 2.40 -1.95 2.47; Al(s) 0.89 -0.74 0.17; Al(s) -1.28 -2.79 0.05"}}, "notes": ["In RPBE the reactant lies above the free molecule at this structure, so that method's rates here mean little.", "No barrier was sought between the gas and its adsorbed state."], "run_times": ["a search for a fragment's poses with the learned potential PET-MAD (100 atoms): 463 s on 16 vCPUs (AMD EPYC).", "a search for a step's saddles with the learned potential PET-MAD (100 atoms): 1,116 s on 16 vCPUs (AMD EPYC).", "rev-vdW-DF2 search for a saddle and its ends in our DFT code, with the learned potential PET-MAD choosing the steps (100 atoms): 588 s on 16 vCPUs (AMD EPYC).", "rev-vdW-DF2 relaxation of a slab in our DFT code (84 atoms): 34 s on 16 vCPUs (Intel Xeon).", "rev-vdW-DF2 single point on a slab in our DFT code, with a search for lower electronic states, 3 runs (84 to 100 atoms): 63 to 272 s each on 16 vCPUs (AMD EPYC, Intel Xeon).", "r²SCAN+rVV10 single point on a slab in our DFT code, with a search for lower electronic states, 2 runs (84 to 100 atoms): 99 to 405 s each on 16 vCPUs (AMD EPYC, Intel Xeon).", "optB88-vdW single point on a slab in our DFT code, with a search for lower electronic states, 2 runs (84 to 100 atoms): 56 to 66 s each on 16 vCPUs (AMD EPYC, Intel Xeon).", "RPBE single point on a slab in our DFT code, with a search for lower electronic states, 2 runs (84 to 100 atoms): 31 to 49 s each on 16 vCPUs (AMD EPYC, Intel Xeon).", "searches for saddles and their ends with a learned potential, and not DFT (100 atoms): 22 s on one shared H100.", "rev-vdW-DF2 force constants of an adsorbate by finite differences in our DFT code, 3 runs (100 atoms): 392 to 1,171 s each on 16 vCPUs (AMD EPYC, Intel Xeon)."]}